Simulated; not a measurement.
{"formula": "C15H12N6OPbS2", "space_group": "P-1", "property": "Bader charges", "method": {"name": "r²SCAN+rVV10, with Bader's analysis of the density", "program": "our DFT code", "known_error": "In our tests on over 100 crystals, our DFT code's and VASP's mean charges of an element differed by 0.01 e in the median, and by about 0.3 e at most, in perchlorates, where our DFT code's match a calculation with all the electrons."}, "notes": ["Sites are numbered by element in the order of the structure's list, and are given only where an element's atoms differ by 0.05 e or more.", "A Bader charge is not an oxidation state: in a salt it's usually smaller, and in an alloy it also counts how the atoms share the space.", "Our own script averages the atoms' charges, and gives any maximum of the density on a bond between two like atoms of a non-metal or metalloid to those atoms.", "The values leave out spin–orbit coupling.", "The remaining notes are on the crystal's structure and ground state.", "The gap in r²SCAN+rVV10 is typically 20 to 30% too narrow, by our tests."], "values": {"mean_charges_e": {"Pb": 1.41, "C": 0.34, "O": -1.23, "N": -1.2, "H": 0.13, "S": 0.17}, "charges_of_unlike_sites_e": {"C1": 0.0, "C2": 0.57, "C3": 0.68, "C4": 1.48, "C5": 0.58, "C6": 0.5, "C7": -0.04, "C8": 0.54, "C9": -0.08, "C10": -0.02, "C11": -0.01, "C12": -0.02, "C13": 0.54, "C14": 0.48, "C15": -0.01, "N1": -1.34, "N2": -0.83, "N3": -1.43, "N4": -0.9, "N5": -1.33, "N6": -1.4, "H1": 0.13, "H2": 0.08, "H3": 0.1, "H4": 0.05, "H5": 0.53, "H6": 0.1, "H7": 0.09, "H8": 0.08, "H9": 0.09, "H10": 0.12, "H11": 0.08, "H12": 0.11, "S1": 0.21, "S2": 0.12}, "mean_basin_volumes_Å3": {"Pb": 23.0, "C": 9.9, "O": 15.2, "N": 15.6, "H": 5.7, "S": 32.4}}, "structure": {"cell": {"a": 8.81, "b": 8.954, "c": 10.921, "alpha": 84.27, "beta": 89.14, "gamma": 84.11}, "sites": [["Pb", "2i", 0.1286, 0.288, 0.2104], ["C", "2i", 0.0249, 0.8872, 0.1745], ["C", "2i", 0.0423, 0.167, 0.9247], ["C", "2i", 0.0731, 0.0671, 0.7229], ["C", "2i", 0.1072, 0.7607, 0.5469], ["C", "2i", 0.1579, 0.5896, 0.386], ["C", "2i", 0.1784, 0.4763, 0.8887], ["C", "2i", 0.1818, 0.898, 0.1696], ["C", "2i", 0.1864, 0.8, 0.9739], ["C", "2i", 0.1956, 0.1629, 0.6785], ["C", "2i", 0.2143, 0.6924, 0.4574], ["C", "2i", 0.2638, 0.8527, 0.068], ["C", "2i", 0.3686, 0.7149, 0.4469], ["C", "2i", 0.3916, 0.5374, 0.2957], ["C", "2i", 0.4084, 0.0972, 0.3439], ["C", "2i", 0.4575, 0.6366, 0.3636], ["O", "2i", -0.0051, 0.6949, 0.5831], ["N", "2i", 0.0356, 0.7918, 0.9769], ["N", "2i", 0.0472, 0.9424, 0.6809], ["N", "2i", 0.0768, 0.5165, 0.8199], ["N", "2i", 0.1376, 0.8921, 0.5878], ["N", "2i", 0.2443, 0.5131, 0.3075], ["N", "2i", 0.3316, 0.0627, 0.4291], ["H", "2i", 0.0395, 0.5674, 0.3936], ["H", "2i", 0.1645, 0.1745, 0.926], ["H", "2i", 0.1872, 0.1929, 0.5793], ["H", "2i", 0.1871, 0.2659, 0.7244], ["H", "2i", 0.2175, 0.956, 0.5427], ["H", "2i", 0.2382, 0.9371, 0.2461], ["H", "2i", 0.246, 0.7634, 0.8929], ["H", "2i", 0.308, 0.1002, 0.6955], ["H", "2i", 0.3862, 0.8573, 0.0619], ["H", "2i", 0.4189, 0.7899, 0.5029], ["H", "2i", 0.4221, 0.3502, 0.6474], ["H", "2i", 0.4586, 0.4734, 0.2309], ["S", "2i", 0.3193, 0.4156, 0.9797], ["S", "2i", 0.5062, 0.1472, 0.2215]], "relaxed_in": "r²SCAN+rVV10", "starting_structure": "a measured one from the Crystallography Open Database"}, "ground_state": {"method": "r²SCAN+rVV10", "program": "our DFT code", "energy_above_hull_meV_per_atom": 252, "magnetic_order": "none"}, "notes_on_the_results": {"notes": ["The basins leave out 3% of the cell, where the density is under 0.001 electrons per bohr³."]}, "run_times": {"this_property": ["Our DFT code, r²SCAN+rVV10 single point with Bader charges (74 atoms, 60 k-points): 65 s on 16 vCPUs (AMD EPYC)."]}}